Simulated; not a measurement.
{"formula": "Bi3Ga5O12", "space_group": "Ia-3d", "property": "point defect", "of": {"defect": "N on O's site"}, "method": {"name": "HSE06 supercell at one k-point, with the atoms held where r²SCAN left them after a search in PBEsol, and corrected for its size", "program": "VASP 6.6.1, with our DFT code for the band gap and the permittivities, and pydefect 0.10.1 for the correction"}, "notes": ["Charges from +1 to −1 were calculated, in a supercell of 80 atoms whose images lie 10.9 Å apart. There, at one mean-value k-point, away from Γ, VASP relaxed nine defect structures with PBEsol, and then, with r²SCAN, the best at each charge that the defect held. A relaxation stops, often at its first step in the second functional, once it is predicted to gain under 4 meV more in the first or 8 meV in the second, and that gain is counted. One that runs out of steps may have up to 50 meV left. The size correction (after Kumagai and Oba) uses a static permittivity of 54.", "Only the nearest neighbours are listed, so longer bonds may be left out.", "In such a compound of Bi, HSE06's gap may be too wide as well as too narrow, and the levels' depths err with it.", "The remaining notes are on the crystal's structure and ground state.", "With spin–orbit coupling a gap in r²SCAN is usually too narrow, so it needn't be nearer the real one than the gap without."], "caution": "The crystal's structure or ground state is in some doubt; see the notes after the results.", "values": {"host_band_gap_eV": 4.41, "stable_charges": [1, 0, -1], "transition_levels": [{"charges": "+1/0", "above_valence_band_eV": 0.47, "below_conduction_band_eV": 3.94}, {"charges": "0/-1", "above_valence_band_eV": 0.94, "below_conduction_band_eV": 3.46}]}, "structure": {"cell": {"a": 12.534}, "sites": [["Bi", "24c", 0.125, 0, 0.25], ["Ga", "16a", 0, 0, 0], ["Ga", "24d", 0.375, 0, 0.25], ["O", "96h", 0.0311, 0.0514, 0.6478]], "relaxed_in": "r²SCAN", "starting_structure": "a calculated one from the Alexandria database"}, "ground_state": {"method": "r²SCAN", "program": "our DFT code", "energy_above_hull_meV_per_atom": 25, "magnetic_order": "none"}, "notes_on_the_results": {"notes": ["VASP then ran HSE06 on four of the defect's structures and on the perfect cell, with the atoms held. Those are the states that were stable in r²SCAN or might become so, and the hybrid hasn't tested any other charge. The valence-band top is the perfect cell's highest level, moved by r²SCAN's step from its k-point to the true top, and the gap of 4.4 eV is HSE06's by our DFT code. These values leave out spin–orbit coupling, which narrows the ground state's gap by 0.59 eV.", "As the Fermi level rises through the gap, the defect's charge goes from +1 to 0, then −1. (+1/0) lies 0.47 eV above the valence-band top and 3.94 eV below the conduction-band bottom. (0/−1) lies 0.94 eV above the valence-band top and 3.46 eV below the conduction-band bottom.", "Counting from the valence-band top, the study from r²SCAN's energies, in the same gap, has (+1/0) at 0.62 eV; (0/−1) at 1.07 eV.", "At a charge of −1, it has 2 Ga at 1.87 to 1.97 Å and 2 Bi at 2.28 Å, where O had 2 Ga at 1.86 to 2.00 Å and 1 Bi at 2.43 Å. At a charge of 0, with one unpaired electron and 49% of the atoms' spin on one N, it has 2 Ga at 1.90 to 2.02 Å and 2 Bi at 2.34 to 2.39 Å, where O had 2 Ga at 1.86 to 2.00 Å and 2 Bi at 2.43 to 2.54 Å. At a charge of +1, it has 2 Ga at 1.91 to 2.05 Å and 2 Bi at 2.22 to 2.45 Å, where O had 2 Ga at 1.86 to 2.00 Å and 2 Bi at 2.43 to 2.54 Å.", "The remaining notes are on the crystal's structure and ground state.", "The ground state's band edges weren't searched for again with spin–orbit coupling, so its gap with that may be too wide.", "Without spin–orbit coupling, a wide gap in r²SCAN of an oxide of Bi is typically within about 10% of the measured edge of absorption."], "on_the_method": {"known_error": "Only two deep acceptors' levels were checked, which were 0.06 and 0.13 eV deeper than measured."}}, "run_times": {"this_property": ["Our DFT code, r²SCAN single point (80 atoms, 3×3×3 k-mesh): 11 s on 16 vCPUs (AMD EPYC).", "Our DFT code, HSE06 single point with band energies (80 atoms, 2×2×2 k-mesh, bands at 2 k-points): 6.7 min on 32 vCPUs (Intel Xeon).", "Our DFT code, r²SCAN single point with band energies (80 atoms, 3×3×3 k-mesh, bands at 4 k-points): 14 s on 16 vCPUs (AMD EPYC).", "Our DFT code, r²SCAN DFPT Γ-point phonons, permittivity and Born charges with their ground state (80 atoms, 3×3×3 k-mesh, further k-points of its own for the field's response): 8.0 min on 16 vCPUs (AMD EPYC).", "pydefect, finite-size charge corrections, 17 runs: 2 to 4 s each on 4 vCPUs, summing to 44 s.", "Its runs, timed or not, include those on the perfect crystal, and the semilocal search for the defect's structures."]}}